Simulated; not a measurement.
{"formula": "Cs2Pr2ZrSe6", "space_group": "C2/m", "property": "band gap", "method": {"name": "HSE06, without phonons or spin–orbit coupling", "program": "our DFT code", "known_error": "In our tests on six semiconductors with 4f electrons in the core, HSE06's gap was narrower than the measured one, mostly an edge of absorption, by 0.35 eV on average and by up to 0.6."}, "notes": ["Real 4f levels can lie within the gap, and absorb light below it.", "Coordinates of k are in the reciprocal axes of the conventional cell.", "The remaining notes are on the crystal's structure and ground state.", "Pr is calculated as trivalent, with its 4f electrons held in the core, so their moment and levels are left out. Its PAW file is pslibrary's, regenerated with an added f projector that was set by agreement with VASP."], "values": {"band_gap_eV": 2.27, "gap_type": "indirect", "valence_top_at": "Γ", "conduction_bottom_at": "zone-boundary point k = (0, 1, 0)", "least_direct_gap_eV": 2.57, "least_direct_gap_at": "zone-boundary point k = (0, 1, 0)"}, "structure": {"cell": {"a": 7.292, "b": 12.52, "c": 8.828, "beta": 106.73}, "sites": [["Cs", "4g", 0, 0.1728, 0], ["Pr", "4h", 0, 0.3333, 0.5], ["Zr", "2c", 0, 0, 0.5], ["Se", "4i", 0.2414, 0, 0.3145], ["Se", "8j", 0.2199, 0.1533, 0.687]], "relaxed_in": "r²SCAN+rVV10", "starting_structure": "a calculated one from the Alexandria database"}, "ground_state": {"method": "r²SCAN+rVV10", "program": "our DFT code", "energy_above_hull_meV_per_atom": 30, "band_gap_eV": 1.8, "magnetic_order_without_4f_moments": "none"}, "run_times": {"this_property": ["Our DFT code, HSE06 single point with band energies (11 atoms, 30 k-points, bands at 5 k-points): 2.4 min on 16 vCPUs (AMD EPYC)."]}}